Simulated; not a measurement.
{"material": "amorphous Ta₀.₆Ho₀.₄O₂.₁ on 4H-SiC", "family": "amorphous insulators on GaN and silicon carbide", "design": {"channel": "4H-SiC", "host": "Ta", "guest": "Ho", "share": 0.4, "nitrogen": 0}, "what": "one cell of amorphous Ta₀.₆Ho₀.₄O₂.₁", "formula": "Ho12Ta18O63", "method": "Quenched from the melt with the learned potential PET-MAD, which also gave the vibrations, and relaxed with its cell in r²SCAN (our DFT code). The gap with vibrations is from one snapshot, so its difference from the gap at rest is noisy. A gap is at Γ. It passes over one filled level for every 20 anions, and up to as many empty ones that are spread over fewer than ten atoms. The optical permittivity is from r²SCAN in VASP.", "check_against_measurements": {"summary": "Barriers for holes were compared with 18 photoemission values from three groups, mostly of simple oxides on GaN. A change of insulator within one group's values was 0.63 eV off, against 1.03 eV for predicting no change, but among the metal oxides alone it was hardly better than predicting no change. Barriers for electrons failed the same check (1.6 eV off, no better than no change), and oxynitrides, the interface's own dipole and the other properties are unchecked.", "properties": {"barrier for holes": {"bar": "missed, with an error in a change of 0.63 eV, where 0.5 was allowed and predicting no change gives 1.03", "least_change_taken_as_resolved": "0.65 eV"}}, "failed": {"barrier for electrons": "an error in a change of 1.63 eV, against a bar of 0.50 and 1.60 for predicting no change"}}, "known_limit": "Against 12 measured cases on GaN and SiC, ten of this method's conduction edges were within about 0.8 eV, as often high as low. MgO's was about 3 eV too low, and that of an oxide of Al and Ti 1.5 eV too high. So a change in the barrier for electrons between insulators was no better than predicting none. Where our DFT code holds a lanthanide's 4f shell in the core, it uses pslibrary's PAW files with an added f projector. That projector was set by agreement with VASP, so a repeat in VASP isn't wholly independent.", "caveats": ["The learned potential treated Ho as Y. DFT has Ho with its 4f shell in the core, so the edges leave out any 4f levels.", "By our own rule, a cell is partly crystallised if its cations' strongest Bragg peak is over half a perfect crystal's. Glassy ones have 0.15 to 0.4 of it, and some lie between.", "The hybrid's gaps of these glasses can miss those of real films by about 2 eV either way. Silica's is 9.9 eV against a measured 8.9 (Afanas'ev and Stesmans, 2000), and MgO's barriers on GaN are 2.3 eV for holes and 0.1 for electrons, against a measured 1.2 and 2.8 (Supardan and colleagues, 2019)."], "quench_ps": 13.8, "partly_crystallised": false, "density_g_cm3": 7.385, "optical_permittivity_zz": 3.724, "gap_ev": {"r2scan": 4.123, "hse06": 5.188, "dielectric_dependent_pbe0": 6.128, "dielectric_dependent_pbe0_with_vibrations": 5.694}, "cations": {"Ho": {"anions_around": 6.75, "median_bond_angstrom": 2.299}, "Ta": {"anions_around": 5.667, "median_bond_angstrom": 1.954}}, "largest_force_left_ev_angstrom": 0.022, "structure_from_learned_potential": {"lattice_angstrom": [[11.228, 0.0, 0.0], [0.0, 11.228, 0.0], [0.0, 0.0, 11.228]], "sites_fractional": [["O", 0.4737, 0.8013, 0.2337], ["Ho", 0.5648, 0.3206, 0.2385], ["O", 0.3391, 0.2686, 0.7043], ["O", 0.3825, 0.7037, 0.0325], ["O", 0.0342, 0.1009, 0.7972], ["O", 0.5695, 0.3521, 0.6698], ["O", 0.4191, 0.9483, 0.7266], ["O", 0.5191, 0.5729, 0.6911], ["Ho", 0.8932, 0.566, 0.4002], ["Ta", 0.1843, 0.1711, 0.485], ["Ta", 0.2759, 0.8868, 0.6486], ["Ta", 0.4885, 0.0747, 0.4279], ["O", 0.7887, 0.0222, 0.9439], ["O", 0.2345, 0.0709, 0.6217], ["O", 0.294, 0.1141, 0.8572], ["Ta", 0.9111, 0.616, 0.7493], ["Ta", 0.1008, 0.9566, 0.1093], ["Ho", 0.6374, 0.6779, 0.2793], ["O", 0.9421, 0.5775, 0.5902], ["O", 0.2842, 0.4932, 0.2829], ["O", 0.8172, 0.6198, 0.2102], ["O", 0.2316, 0.54, 0.9145], ["O", 0.0302, 0.8676, 0.9877], ["Ho", 0.1378, 0.6517, 0.5537], ["O", 0.6603, 0.7819, 0.6319], ["Ta", 0.4421, 0.3283, 0.576], ["Ta", 0.8429, 0.473, 0.1071], ["Ho", 0.6369, 0.4402, 0.8429], ["O", 0.0306, 0.102, 0.0898], ["O", 0.1854, 0.9022, 0.7799], ["O", 0.4076, 0.0234, 0.286], ["O", 0.2992, 0.7199, 0.665], ["Ho", 0.8753, 0.7528, 0.0616], ["Ho", 0.6913, 0.8761, 0.8054], ["O", 0.8501, 0.7563, 0.8572], ["Ta", 0.7569, 0.887, 0.5174], ["O", 0.7429, 0.2628, 0.9108], ["O", 0.5499, 0.7643, 0.8832], ["Ta", 0.6381, 0.617, 0.5864], ["O", 0.6684, 0.7744, 0.1009], ["O", 0.4969, 0.1452, 0.5954], ["O", 0.4816, 0.495, 0.9304], ["O", 0.9482, 0.3632, 0.025], ["O", 0.3058, 0.6957, 0.3931], ["Ta", 0.0383, 0.8851, 0.3811], ["O", 0.591, 0.1766, 0.3629], ["O", 0.6089, 0.055, 0.7921], ["O", 0.8913, 0.9477, 0.435], ["O", 0.1642, 0.4218, 0.1107], ["O", 0.0398, 0.7239, 0.7207], ["Ta", 0.1735, 0.1933, 0.7643], ["O", 0.9611, 0.4422, 0.2514], ["Ta", 0.5127, 0.8099, 0.0423], ["Ho", 0.9356, 0.1886, 0.9454], ["O", 0.9946, 0.5928, 0.0389], ["O", 0.9878, 0.4899, 0.8188], ["O", 0.4024, 0.3083, 0.1351], ["O", 0.3829, 0.9171, 0.4827], ["O", 0.1512, 0.8537, 0.5243], ["O", 0.8309, 0.9263, 0.6667], ["O", 0.5048, 0.5342, 0.2421], ["Ho", 0.9952, 0.8986, 0.7934], ["Ta", 0.4448, 0.1122, 0.7587], ["O", 0.9766, 0.8762, 0.2168], ["O", 0.7585, 0.7446, 0.4272], ["Ho", 0.3924, 0.1275, 0.0673], ["Ho", 0.3941, 0.6406, 0.8312], ["Ta", 0.1245, 0.4194, 0.2861], ["O", 0.1905, 0.8842, 0.2688], ["Ta", 0.3454, 0.85, 0.3318], ["O", 0.6014, 0.1615, 0.1075], ["O", 0.2559, 0.9881, 0.0709], ["O", 0.0955, 0.5048, 0.4248], ["Ta", 0.405, 0.5387, 0.3953], ["O", 0.5001, 0.3906, 0.4211], ["O", 0.7177, 0.5193, 0.475], ["Ta", 0.0887, 0.4707, 0.9624], ["O", 0.524, 0.6523, 0.4513], ["O", 0.4959, 0.203, 0.9001], ["O", 0.1428, 0.268, 0.3437], ["O", 0.0131, 0.7241, 0.4077], ["O", 0.6229, 0.968, 0.4657], ["Ho", 0.3609, 0.4925, 0.0855], ["O", 0.7462, 0.5669, 0.7208], ["O", 0.3499, 0.2031, 0.4508], ["Ta", 0.6524, 0.1295, 0.9531], ["O", 0.5122, 0.9726, 0.0066], ["O", 0.3372, 0.4712, 0.5417], ["O", 0.1222, 0.3053, 0.8774], ["O", 0.1013, 0.0496, 0.4134], ["O", 0.1155, 0.2619, 0.6079], ["O", 0.7613, 0.5331, 0.9761], ["O", 0.7328, 0.379, 0.1772]]}, "structure_after_r2scan": {"lattice_angstrom": [[11.261, 0.119, 0.006], [0.119, 11.343, -0.06], [0.006, -0.06, 10.994]], "sites_fractional": [["O", 0.4762, 0.7928, 0.2369], ["Ho", 0.5687, 0.32, 0.236], ["O", 0.3354, 0.2654, 0.7026], ["O", 0.3828, 0.7015, 0.0322], ["O", 0.0319, 0.1018, 0.798], ["O", 0.5659, 0.349, 0.6754], ["O", 0.4185, 0.945, 0.729], ["O", 0.5278, 0.5738, 0.6917], ["Ho", 0.8976, 0.5687, 0.4009], ["Ta", 0.1827, 0.1674, 0.4811], ["Ta", 0.2754, 0.8856, 0.6518], ["Ta", 0.4852, 0.0725, 0.4213], ["O", 0.7928, 0.0319, 0.9368], ["O", 0.237, 0.0694, 0.62], ["O", 0.2928, 0.1127, 0.8577], ["Ta", 0.9129, 0.622, 0.7569], ["Ta", 0.0967, 0.9619, 0.1106], ["Ho", 0.6383, 0.6685, 0.2792], ["O", 0.9413, 0.5912, 0.5917], ["O", 0.2845, 0.4935, 0.285], ["O", 0.8217, 0.6223, 0.2114], ["O", 0.2364, 0.5365, 0.9126], ["O", 0.0315, 0.8689, 0.9878], ["Ho", 0.1349, 0.6565, 0.557], ["O", 0.6543, 0.7866, 0.6365], ["Ta", 0.441, 0.3253, 0.5777], ["Ta", 0.8452, 0.4769, 0.1044], ["Ho", 0.6418, 0.4502, 0.8368], ["O", 0.0171, 0.1028, 0.0928], ["O", 0.1803, 0.9076, 0.7808], ["O", 0.4064, 0.0168, 0.2777], ["O", 0.2978, 0.7202, 0.6693], ["Ho", 0.88, 0.7551, 0.0686], ["Ho", 0.688, 0.876, 0.813], ["O", 0.8489, 0.7621, 0.8641], ["Ta", 0.7522, 0.8858, 0.5205], ["O", 0.7419, 0.2715, 0.9036], ["O", 0.5521, 0.7565, 0.8822], ["Ta", 0.6427, 0.6229, 0.5841], ["O", 0.6716, 0.7708, 0.1033], ["O", 0.4972, 0.1437, 0.5932], ["O", 0.4859, 0.4934, 0.9309], ["O", 0.9508, 0.367, 0.0214], ["O", 0.3044, 0.6946, 0.3951], ["Ta", 0.0367, 0.8839, 0.3824], ["O", 0.5858, 0.1726, 0.3562], ["O", 0.6078, 0.0521, 0.7907], ["O", 0.8884, 0.9424, 0.439], ["O", 0.1682, 0.422, 0.1102], ["O", 0.0397, 0.7284, 0.7281], ["Ta", 0.1709, 0.1897, 0.7638], ["O", 0.9644, 0.4457, 0.2508], ["Ta", 0.5139, 0.8037, 0.0444], ["Ho", 0.9347, 0.1928, 0.945], ["O", 0.9971, 0.5951, 0.036], ["O", 0.9957, 0.4914, 0.8112], ["O", 0.4069, 0.3059, 0.1353], ["O", 0.3806, 0.9164, 0.4813], ["O", 0.1495, 0.8542, 0.5256], ["O", 0.8257, 0.9237, 0.6724], ["O", 0.5055, 0.5295, 0.2414], ["Ho", 0.9902, 0.9032, 0.7967], ["Ta", 0.4418, 0.1082, 0.7573], ["O", 0.9736, 0.8766, 0.2161], ["O", 0.7546, 0.7408, 0.4323], ["Ho", 0.3972, 0.1222, 0.0729], ["Ho", 0.3961, 0.6375, 0.8332], ["Ta", 0.1268, 0.4199, 0.2884], ["O", 0.1891, 0.8803, 0.2656], ["Ta", 0.3438, 0.8444, 0.3312], ["O", 0.6068, 0.162, 0.1045], ["O", 0.2478, 0.0023, 0.0725], ["O", 0.0968, 0.505, 0.4315], ["Ta", 0.4059, 0.5369, 0.3978], ["O", 0.4982, 0.3858, 0.4203], ["O", 0.7199, 0.5227, 0.4675], ["Ta", 0.0929, 0.4707, 0.9593], ["O", 0.5224, 0.6509, 0.4523], ["O", 0.4916, 0.1971, 0.9017], ["O", 0.1418, 0.2682, 0.3421], ["O", 0.0147, 0.7235, 0.4055], ["O", 0.6206, 0.9672, 0.4627], ["Ho", 0.3631, 0.4869, 0.0851], ["O", 0.7513, 0.5721, 0.7188], ["O", 0.3476, 0.1984, 0.4461], ["Ta", 0.6562, 0.1391, 0.9451], ["O", 0.508, 0.9635, 0.0107], ["O", 0.3411, 0.4724, 0.5476], ["O", 0.1233, 0.3047, 0.8782], ["O", 0.0974, 0.0485, 0.409], ["O", 0.1111, 0.2572, 0.6062], ["O", 0.7683, 0.5382, 0.9686], ["O", 0.7314, 0.3884, 0.1725]]}, "run_times": ["r²SCAN and HSE06 on the channel's crystal in our DFT code (8 atoms): 8 s on 16 vCPUs (Intel Xeon).", "melt, quench and vibrations of the glass with PET-MAD, 6 runs (93 atoms): 1,452 to 2,060 s each on 4 vCPUs (AMD EPYC).", "r²SCAN relaxation of the glass in our DFT code, 6 runs (93 atoms): 147 to 816 s each on 16 vCPUs (AMD EPYC, Intel Xeon).", "levels of the glass in our DFT code, once with HSE06 and twice with dielectric-dependent PBE0, 6 runs (93 atoms): 201 to 364 s each on 16 vCPUs (AMD EPYC, Intel Xeon).", "melt and quench of the insulator on the channel with PET-MAD, 10 runs (273 atoms): 1,102 to 1,738 s each on 16 vCPUs (AMD EPYC).", "r²SCAN relaxation of the stack in our DFT code, 10 runs (369 atoms): 293 to 980 s each on 16 vCPUs (Intel Xeon)."]}